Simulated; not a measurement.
{"material": "amorphous Si₇₅Ti₁₉Zn₆ oxide", "family": "silicate glasses and oxynitrides", "design": {"base": "Si", "second": "Zn", "second_percent": 6, "third": "Ti", "third_percent": 19, "fourth": null, "fourth_percent": 0, "nitrogen": 0}, "nominal_atomic_percent": {"O": 65.99, "Si": 25.51, "Ti": 6.46, "Zn": 2.04}, "method": "One cell of this glass, which learned potentials quenched from the melt and DFT then relaxed. One cell's values scatter about the glass's. Springs kept the hot anions from pairing. So fast a quench leaves more disorder than a real glass has, and the composition may really crystallise or unmix. VASP then calculated the cells in r²SCAN+rVV10 at one k-point, without spin. A cell counts as relaxed if no force is over 0.15 eV/Å. A learned potential proposes how the ions follow a strain or a field, and directions in which it slides are pinned. That can leave one cell's modulus a fifth too high. The moduli are Voigt's averages, an upper bound. Neighbours are counted within 1.32 times the cation's usual distance to its three nearest anions, and their means are over the cations. The mean bond length averages each kind of bond's median. The formation energy is from the elements' crystals and molecules, whose runs had their own cutoff and k-meshes, with no correction. The electrons' responses are plain r²SCAN's. The spectrum is of independent electrons on a finer mesh, with the empty bands raised by HSE06's shift. Tauc's line is fitted where α is 30,000 to 200,000 per cm, and no gap is given where it ends well below the cells' lowest transitions. The index is at 633 nm, from ε∞ in a finite field, with that spectrum's dispersion.", "check_against_measurements": {"summary": "Against measurements on dense films and bulk glasses of oxides and oxynitrides, this method's mean error, and its root-mean-square error in a change, were: density 1% low and 5% (45 cases); Young's modulus 18% low and 21% (29 cases); index 1% high and 3% (34 cases); dielectric constant κ 3% low and 37% (76 cases); Tauc gap 13% low and 23% (31 cases, and 1 with no value). Over amorphous materials of all sorts, they were 1% high and 2% for 50 bond lengths, and 1% high and 13% for 53 coordination numbers. No formation energy or thermal conductivity was compared.", "properties": {"density": {"bar": "met", "least_change_taken_as_resolved": "12%"}, "Young's modulus": {"bar": "missed, with an error in a change of 21% (23% among films), against a bar of 11% and 64% for predicting no change", "least_change_taken_as_resolved": "26%"}, "refractive index": {"bar": "missed, with an error in a change of 4.1% among films, against a bar of 3.5% and 19% for predicting no change", "least_change_taken_as_resolved": "7%"}, "dielectric constant κ": {"bar": "missed, with an error in a change of 37% (45% among films), against a bar of 15% and 90% for predicting no change", "least_change_taken_as_resolved": "57%"}, "Tauc gap": {"bar": "missed, with an error in a change of 23%, against a bar of 9% and 39% for predicting no change", "least_change_taken_as_resolved": "26%"}, "mean bond length": {"bar": "missed, with an error in a change of 2.7% among films, against a bar of 2% and 22% for predicting no change", "least_change_taken_as_resolved": "4%"}, "mean coordination number": {"bar": "missed, with an error in a change of 13% (15% among films), against a bar of 10% and 69% for predicting no change", "least_change_taken_as_resolved": "17%"}}}, "atoms_in_the_cell": {"O": 66, "Si": 25, "Ti": 7, "Zn": 2}, "density_g_per_cm3": 2.471, "youngs_modulus_gpa": 54.911, "mean_coordination": 4.206, "mean_bond_length_angstrom": 1.704, "formation_energy_ev_per_atom": -2.957, "static_dielectric_constant": 5.185, "refractive_index": 1.589, "tauc_gap_ev": 5.083, "bulk_modulus_gpa": 35.622, "shear_modulus_gpa": 22.087, "electronic_dielectric_constant": 2.47, "hse06_gap_between_levels_at_gamma_ev": 4.202, "failures": [], "structure_from_the_learned_potential": {"cubic_cell_side_angstrom": 11.449, "positions_angstrom": {"O": [[3.347, 9.302, 7.172], [1.472, 0.381, 3.627], [6.823, 4.965, 4.524], [1.656, 4.477, 11.402], [1.449, 7.557, 2.387], [10.271, 2.355, 11.357], [6.68, 9.02, 1.156], [9.116, 7.405, 9.697], [5.999, 10.864, 3.317], [11.358, 0.064, 10.801], [5.409, 7.258, 11.021], [3.485, 11.016, 5.21], [1.577, 5.403, 3.957], [8.695, 5.818, 3.026], [9.189, 4.816, 0.502], [5.314, 9.079, 5.493], [4.189, 7.692, 2.061], [3.757, 1.014, 2.565], [1.029, 9.407, 9.53], [6.365, 5.734, 1.875], [11.293, 7.331, 4.398], [8.771, 0.235, 0.172], [2.563, 7.387, 11.337], [1.246, 9.554, 5.092], [1.822, 2.242, 1.435], [5.52, 4.908, 6.756], [2.213, 2.831, 3.932], [5.232, 11.331, 7.076], [4.287, 2.666, 6.472], [7.655, 1.118, 4.606], [3.173, 4.42, 2.075], [7.528, 2.53, 11.11], [3.287, 4.09, 9.113], [6.196, 0.168, 11.219], [5.04, 2.181, 9.221], [4.155, 6.538, 8.745], [10.32, 9.119, 6.033], [4.187, 10.048, 0.827], [9.046, 3.45, 8.885], [4.484, 9.724, 9.68], [8.587, 10.858, 2.805], [2.972, 9.783, 3.073], [8.288, 8.92, 7.732], [3.952, 3.109, 11.419], [11.069, 5.728, 2.22], [5.625, 4.768, 10.018], [6.62, 7.496, 3.634], [7.358, 9.304, 10.132], [6.74, 6.991, 8.84], [7.883, 9.276, 5.163], [7.134, 1.372, 1.972], [8.859, 11.249, 6.597], [2.942, 5.064, 6.774], [7.059, 2.317, 7.403], [10.196, 0.677, 4.488], [10.775, 9.733, 3.421], [6.968, 7.027, 6.11], [9.35, 2.386, 6.353], [10.736, 0.534, 1.88], [1.607, 6.078, 8.871], [9.234, 7.336, 0.959], [4.047, 4.549, 4.541], [10.352, 9.229, 11.179], [8.132, 4.71, 6.817], [11.245, 6.657, 10.946], [1.371, 9.748, 0.705]], "Si": [[8.843, 9.637, 6.419], [9.558, 5.877, 1.671], [0.429, 9.965, 10.873], [7.109, 5.932, 3.277], [0.623, 6.488, 3.248], [2.74, 4.341, 3.625], [11.257, 8.905, 4.746], [4.357, 10.145, 6.325], [9.003, 1.03, 5.546], [8.412, 3.222, 7.407], [6.629, 8.259, 5.101], [4.184, 4.248, 6.115], [4.539, 3.524, 9.967], [10.349, 0.813, 0.335], [7.32, 1.103, 0.381], [2.23, 10.547, 4.319], [7.301, 0.338, 3.225], [10.154, 11.192, 3.165], [10.009, 7.638, 10.997], [2.991, 5.477, 8.326], [6.889, 5.418, 6.085], [7.828, 8.173, 9.074], [5.483, 6.375, 9.666], [2.636, 3.537, 0.82], [2.269, 1.601, 2.882]], "Ti": [[5.613, 9.856, 10.925], [5.764, 7.434, 1.39], [4.405, 10.791, 2.431], [9.012, 3.472, 10.729], [5.389, 1.651, 7.515], [2.595, 8.508, 1.385], [1.478, 6.146, 10.69]], "Zn": [[2.767, 9.331, 8.908], [8.346, 9.697, 0.494]]}}, "structure_relaxed_by_dft": {"cubic_cell_side_angstrom": 11.434, "positions_angstrom": {"O": [[3.331, 9.286, 7.126], [1.567, 0.327, 3.456], [6.809, 4.935, 4.559], [1.696, 4.522, 11.333], [1.419, 7.516, 2.346], [10.066, 2.333, 11.378], [6.545, 9.003, 1.327], [9.136, 7.384, 9.708], [5.949, 10.961, 3.323], [11.249, 0.078, 10.794], [5.41, 7.39, 10.99], [3.492, 11.015, 5.179], [1.544, 5.307, 3.884], [8.652, 5.8, 3.037], [9.04, 4.807, 0.507], [5.365, 9.114, 5.497], [4.078, 7.496, 2.107], [3.813, 0.964, 2.303], [1.049, 9.439, 9.571], [6.311, 5.693, 1.907], [11.273, 7.282, 4.363], [8.629, 0.168, 0.23], [2.571, 7.438, 11.261], [1.373, 9.453, 4.844], [1.839, 2.269, 1.343], [5.505, 4.924, 6.776], [2.362, 2.757, 3.833], [5.2, 11.344, 7.067], [4.243, 2.707, 6.447], [7.669, 1.122, 4.716], [3.213, 4.435, 2.024], [7.326, 2.401, 11.097], [3.327, 4.161, 9.06], [5.985, 0.008, 0.31], [5.074, 2.235, 9.173], [4.148, 6.614, 8.735], [10.431, 9.136, 6.011], [4.094, 9.726, 0.64], [8.925, 3.42, 8.94], [4.565, 9.71, 9.51], [8.533, 10.837, 2.87], [3.222, 9.832, 2.917], [8.375, 8.932, 7.764], [3.987, 3.145, 11.359], [11.007, 5.682, 2.188], [5.642, 4.849, 10.015], [6.591, 7.464, 3.664], [7.399, 9.28, 10.221], [6.745, 7.056, 8.832], [7.956, 9.227, 5.185], [7.225, 1.491, 2.106], [8.933, 11.219, 6.634], [2.937, 5.142, 6.74], [7.035, 2.325, 7.325], [10.209, 0.677, 4.5], [10.73, 9.702, 3.395], [6.976, 7.024, 6.133], [9.394, 2.385, 6.42], [10.65, 0.53, 1.878], [1.597, 6.143, 8.836], [9.168, 7.338, 0.981], [4.049, 4.596, 4.518], [10.344, 9.218, 11.232], [8.135, 4.715, 6.846], [11.221, 6.647, 11.01], [1.339, 9.784, 0.771]], "Si": [[8.939, 9.61, 6.426], [9.489, 5.852, 1.669], [0.407, 9.985, 10.909], [7.07, 5.895, 3.304], [0.606, 6.431, 3.203], [2.775, 4.313, 3.57], [11.311, 8.867, 4.677], [4.348, 10.151, 6.293], [9.052, 1.03, 5.603], [8.391, 3.216, 7.417], [6.657, 8.259, 5.12], [4.168, 4.294, 6.097], [4.57, 3.58, 9.917], [10.205, 0.783, 0.344], [7.202, 1.048, 0.539], [2.374, 10.504, 4.149], [7.291, 0.396, 3.321], [10.119, 11.171, 3.18], [9.997, 7.642, 11.025], [2.986, 5.549, 8.294], [6.888, 5.417, 6.113], [7.875, 8.195, 9.096], [5.479, 6.452, 9.648], [2.664, 3.571, 0.762], [2.348, 1.563, 2.736]], "Ti": [[5.556, 9.616, 10.859], [5.663, 7.384, 1.472], [4.63, 10.824, 2.048], [8.792, 3.427, 10.763], [5.356, 1.682, 7.46], [2.586, 8.506, 1.367], [1.469, 6.191, 10.655]], "Zn": [[2.751, 9.326, 8.864], [8.262, 9.613, 0.739]]}}, "run_times": ["melt and quench on the learned potential PET-MAD-S 1.6 (with VASP's single points, to correct its pressure), 6 runs (97 to 100 atoms): 5,844 to 6,441 s each on 4 vCPUs (AMD EPYC).", "r²SCAN+rVV10 relaxation in VASP, 6 runs (97 to 100 atoms): 551 to 1,264 s each on 16 vCPUs (AMD EPYC, Intel Xeon).", "r²SCAN response to a field in VASP, 4 runs (97 to 100 atoms): 991 to 2,124 s each on 16 vCPUs (AMD EPYC, Intel Xeon).", "r²SCAN+rVV10 force constants in VASP, 4 runs (97 to 100 atoms): 1,190 to 1,680 s each on 16 vCPUs (AMD EPYC).", "r²SCAN+rVV10 elastic constants in VASP, 6 runs (97 to 100 atoms): 1,952 to 2,850 s each on 16 vCPUs (AMD EPYC, Intel Xeon).", "HSE06 levels in VASP, 4 runs (97 to 100 atoms): 150 to 243 s each on 16 vCPUs (AMD EPYC, Intel Xeon).", "r²SCAN optical spectrum in VASP, 4 runs (97 to 100 atoms): 570 to 706 s each on 16 vCPUs (AMD EPYC, Intel Xeon).", "r²SCAN response to a field in VASP (again, by damped steps, as the Born charges had missed their sum rule), 3 runs (100 atoms): 1,941 to 2,427 s each on 16 vCPUs (AMD EPYC)."]}